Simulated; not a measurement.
{"formula": "TlAlCl4", "space_group": "Pnma", "property": "Seebeck coefficient against doping and temperature", "of": {"carriers": "holes"}, "method": {"name": "Boltzmann equation at a constant relaxation time, on r²SCAN's bands with spin–orbit coupling and without rVV10", "program": "The DFT code and BoltzTraP2 26.3.1", "known_error": "In our only tests with gaps over 1 eV in r²SCAN, on three oxides and TiCoSb, whose gaps reach 2.2 eV, it fell short of all 14 measured coefficients, typically by a third. Our checks add no k-points between the lines that a note describes, so a value can occasionally be off by several times what they show, above all where many bands cross near an edge, as in a supercell."}, "notes": ["Each mass is that of one parabolic band with as many holes and the same conductivity or Seebeck coefficient.", "The values without an axis are for grains of all orientations side by side.", "While one sign of carrier conducts, the coefficient depends on how the relaxation time changes with energy, and not on its length. The second set of values has scattering in proportion to the density of states, which in doped crystals missed measurements by more, nearly always falling short, and sometimes had the wrong sign.", "The highest power factor is sought among the dopings of 10¹⁷ to 10²¹ per cm³ that give the coefficient the carriers' own sign, and leave the Fermi level within 0.5 eV of the gap.", "Doping only moves the Fermi level in the static crystal's bands, which is crude at 10²¹ per cm³. Phonon drag and polarons are left out, and whether the crystal can be so doped or so heated isn't calculated.", "The remaining notes are on the crystal's structure and ground state.", "Without spin–orbit coupling, the gap in r²SCAN+rVV10 of a halide of Tl or Pb is typically about 10% too narrow.", "With spin–orbit coupling a gap in r²SCAN+rVV10 is usually too narrow, so it needn't be nearer the real one than the gap without."], "structure": {"cell": {"a": 10.573, "b": 6.932, "c": 9.211}, "sites": [["Tl", "4c", 0.1912, 0.25, 0.2069], ["Al", "4c", 0.0665, 0.25, 0.6878], ["Cl", "4c", 0.2368, 0.25, 0.5617], ["Cl", "4c", 0.3998, 0.25, 0.9435], ["Cl", "8d", 0.0689, 0.0009, 0.826]], "relaxed_in": "r²SCAN+rVV10", "starting_structure": "a calculated one from the Materials Project"}, "values": {"net_doping_per_cm3": [1e+18, 1e+19, 1e+20, 1e+21], "seebeck_coefficient_microvolt_per_K": {"300 K": [659, 461, 266, 92], "600 K": [728, 530, 332, 137], "900 K": [762, 563, 365, 167]}, "seebeck_coefficient_with_scattering_by_density_of_states_microvolt_per_K": {"300 K": [618, 420, 225, 64], "600 K": [692, 494, 297, 107], "900 K": [730, 532, 333, 136]}, "seebeck_coefficient_by_axis_microvolt_per_K": {"a": {"300 K": [658, 460, 265, 90], "600 K": [723, 525, 326, 129], "900 K": [750, 552, 353, 152]}, "b": {"300 K": [704, 506, 309, 131], "600 K": [781, 583, 385, 189], "900 K": [816, 618, 420, 222]}, "c": {"300 K": [645, 447, 252, 72], "600 K": [709, 510, 312, 116], "900 K": [746, 547, 349, 152]}}, "conductivity_over_relaxation_time_1e18_per_ohm_m_s": {"300 K": [0.011, 0.11, 1.1, 9.6], "600 K": [0.0089, 0.089, 0.88, 7.7], "900 K": [0.0068, 0.068, 0.68, 5.9]}, "conductivity_over_relaxation_time_by_axis_1e18_per_ohm_m_s": {"a": {"300 K": [0.023, 0.23, 2.2, 19], "600 K": [0.018, 0.17, 1.7, 15], "900 K": [0.013, 0.13, 1.3, 11]}, "b": {"300 K": [0.0032, 0.033, 0.34, 4.0], "600 K": [0.0038, 0.038, 0.39, 4.0], "900 K": [0.0038, 0.038, 0.38, 3.8]}, "c": {"300 K": [0.008, 0.079, 0.77, 5.8], "600 K": [0.0055, 0.055, 0.53, 4.2], "900 K": [0.0038, 0.038, 0.38, 3.1]}}, "fermi_level_below_the_valence_band_top_eV": {"300 K": [-0.14, -0.08, -0.02, 0.08], "600 K": [-0.33, -0.21, -0.09, 0.05], "900 K": [-0.55, -0.37, -0.19, 0.01]}, "conductivity_mass_in_electron_masses": {"300 K": [2.5, 2.5, 2.5, 2.9], "600 K": [3.2, 3.2, 3.2, 3.7], "900 K": [4.1, 4.1, 4.2, 4.7]}, "seebeck_mass_in_electron_masses": {"300 K": [3.6, 3.6, 3.6, 3.3], "600 K": [3.1, 3.1, 3.1, 2.7], "900 K": [2.7, 2.7, 2.6, 2.4]}, "highest_power_factor_over_relaxation_time_1e10_W_per_m_K2_s": {"300 K": 10, "600 K": 16, "900 K": 17}, "doping_at_that_power_factor_per_cm3": {"300 K": 4e+20, "600 K": 6e+20, "900 K": 7e+20}, "seebeck_coefficient_at_that_power_factor_microvolt_per_K": {"300 K": 157, "600 K": 186, "900 K": 193}, "gap_of_these_bands_eV": 4.76}, "ground_state": {"method": "r²SCAN+rVV10", "program": "dft", "energy_above_hull_meV_per_atom": 0, "magnetic_order": "none"}, "notes_on_the_results": {"notes": ["The bands have a gap of 4.76 eV, against a gap of 5.24 eV without spin–orbit coupling.", "Within 0.3 eV of their top, the valence bands have maxima at Γ (one valley), at the zone-boundary point k = (0.5, 0.5, 0.5) (one valley, 0.21 eV lower) and at a point near k = (0.03, 0.3, 0) (2 valleys, 0.25 eV lower). Here k is in the reciprocal axes of the conventional cell. Valleys with a barrier of under 15 meV between them count as one. Where two bands cross, the interpolation can make the crossing look like a valley.", "The sums count the calculated bands' states within 1.2 eV of the band edges, with BoltzTraP2's limit on the Fermi function's argument (fd._FD_XMAX) set to 60. For the second set, our script finds the mean squared velocity at each energy in bins of 0.005 meV, on up to eight randomly shifted k-meshes.", "BoltzTraP2 interpolated the bands from 209 k-points that symmetry leaves distinct, and misses further points near the edges by about 1 meV. The crystal's lattice planes lie up to 10.6 Å apart, so each k-point near a band edge was put on a line of 12 across the zone, at right angles to those planes. As a check, the sums were repeated with lines of half as many, and with a Fourier series that is smoother from one line to the next, each time with other random shifts. That changes the given tables of Seebeck coefficients and conductivities by 3% or less, with a coefficient's size taken as at least 86 μV/K and at most 500."]}, "run_times": {"this_property": ["r²SCAN single point (24 atoms, 16 k-points): 18 s on 4 vCPUs (AMD EPYC).", "r²SCAN single point (24 atoms, 60 k-points): 9 s on 16 vCPUs (AMD EPYC).", "r²SCAN single point with band energies, 5 runs (24 atoms, 16 k-points): from 8 s (bands at 14 k-points) to 15 s (bands at 27 k-points) on 16 vCPUs (AMD EPYC), summing to 55 s.", "r²SCAN single point with band energies (24 atoms, 16 k-points, bands at 5 k-points): 20 s on 4 vCPUs (AMD EPYC).", "r²SCAN+SOC single point with band energies, 3 runs (24 atoms, 16 k-points): from 17 s (bands at 4 k-points) to 41 s (bands at 90 k-points) on 16 vCPUs, summing to 77 s.", "r²SCAN+SOC single point with band energies (24 atoms, 16 k-points, bands at 127 k-points): 4.3 min on 16 vCPUs (Intel Xeon).", "BoltzTraP2, band interpolation and Boltzmann transport, 3 runs (24 atoms, 28 bands): from 24 s (209 irreducible k-points) to 28 s (118 irreducible k-points) on 4 vCPUs (Intel Xeon), summing to 78 s.", "BoltzTraP2, band interpolation and search for valleys (24 atoms, 28 bands, 88 irreducible k-points): 2 s on 4 vCPUs (AMD EPYC).", "Together these used 1.9 vCPU-hours."]}}